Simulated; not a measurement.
{"subject": "A step of wet etching: the Ge–O bond of GeCl₃–OGeH₃, attacked in water by HF, with 3 further water molecules", "context": "The cluster is a free molecule that stands for one site of GeO₂, with no lattice to hold it. The etchant is met in dilute HF. Clusters and etchants are crossed systematically, so this needn't be a workable etch, and one step's rate isn't a film's etch rate.", "cluster_smiles": "[Cl][Ge:1]([Cl])([Cl])[O:2][GeH3]", "etchant_smiles": "[FH:3]", "numbered_atoms": "1 is the centre, 2 leaves it, and 3 or an atom like it attacks. Protons on N, O, S and halogens are free to move, so the names are of the starting forms.", "total_charge": 0, "method": {"search": "A learned potential (OrbMol-v2), with a correction for the solvent that we fitted to DFT, searched at random for the complexes, intermediates and saddles, with protons passing directly or by way of the other molecules. It kept only paths on which the named etchant breaks the named bond, though a water may bind the centre too, and which leave the cluster's other bonds whole. So an attack by another of the molecules, on another bond or on a capping group may be faster. Most of that search ran on a quicker network that we taught to copy the potential, which then refined the lowest. All structures are closed shells, so no path by way of radicals, or of the solid's own electrons and holes, was searched.", "structures_and_vibrations": "B3LYP-D4 in PySCF, in a C-PCM continuum of water with SMD's radii (but at least 2 Å for metals), then converged the lowest candidates, followed each saddle downhill to both its ends by relaxations in short steps, and gave the vibrations, by differences of its forces. Its basis is def2-SVP on H to F, and def2-TZVP on heavier atoms without the main groups' f functions, with diffuse functions on N, chalcogens and halogens. Every structure, vibration and energy here is from DFT or beyond. ", "energies": "Final energies are single points by PySCF, in the def2-TZVPD basis with density fitting, in SMD's continuum of water at 25 °C, with SMD18's radii for Br and I and at least 2 Å for each metal. Elements past Kr have def2's scalar-relativistic core potentials, and there is no other relativity, no spin–orbit coupling and no counterpoise correction. The second continuum is C-PCM, with 1.2 times the van der Waals radii (1.32 Å for H, and at least 2.4 Å for metals) and no surface tensions. The values in a vacuum are on the same structures. There most ions with two or more negative charges don't bind their last electrons, which only the basis holds in. CCSD(T) is a composite estimate of its basis limit in a vacuum, with ωB97M-V's solvation energy added: Hartree–Fock in quadruple zeta, MP2's correlation extrapolated from triple and quadruple zeta (both by PySCF), and Psi4's DLPNO-CCSD(T) less its local MP2 in triple zeta, with its normal cut-offs, but for a tight one on pairs and looser ones on triples. The bases are jun-cc-pV(n+d)Z for H, B to F and Al to Cl, cc-pwCVnZ for the d block, and aug-cc-pwCVnZ less its highest diffuse shell for the heavier p block, with core potentials from Cu on. The d block's outer cores and the heavier p block's d shells are correlated, and other cores are frozen. On 14 small reactions of ours, the local approximation was 0.014 eV (0.6% of their mean size) from canonical CCSD(T) on average, and at most 0.04 eV (3%), and bound every complex a little too weakly.", "charges_and_bond_orders": "Charges, Wiberg's bond orders (both in intrinsic atomic orbitals) and frontier levels are ωB97M-V's in SMD. Atoms are numbered by their lines in that point's own structure, and angles are in degrees.", "free_energies": "A free energy adds to each method's energy the zero-point and thermal terms of a rigid rotor and harmonic oscillator, with Grimme's free-rotor entropy for soft modes, at 1 mol/L. Each state is the lowest arrangement that was found for it, with no symmetry number or entropy of conformers, so values are for one bond. Changes of conformer and of hydrogen bonds, the moves of protons away from an intermediate's centre or within the reactants' and products' complexes, and a metal's uptake of water are all taken to be fast.", "barriers_and_rates": "The barrier is the largest rise in free energy along the path, from the separate reactants, their complex, or any intermediate that is reached before that rise's top. B3LYP-D4, with estimated thermal terms, judges which minima off the path are so reached. But where such a minimum seemed deep enough to raise the barrier, and its way in lay within about 30 kJ/mol of that top, ωB97M-V at 25 °C settles it for all methods. Every method's barrier is along the path that is lowest by ωB97M-V, which needn't be its own lowest. Rates are Eyring's, with no tunnelling or recrossing. The continuum is that of pure water at 25 °C at every temperature, which is a rough stand-in for a hot or concentrated bath, and its own entropy is counted in the energy. Bringing molecules together costs a gas's entropy here, so a barrier from the separate reactants probably grows too fast with temperature, by roughly 15 kJ/mol in 100 K, and these rates give no reliable activation energy."}, "known_errors": "These calculations missed their check against measurements, in every method. On 31 measured rates of molecules in water, ωB97M-V's barriers are 13 kJ/mol (17%) off on average, which is over a hundredfold in rate. It orders 49 of 53 clearly different pairs of molecules' rates rightly, but its differences are about as far off as the measured ones are large. Against 19 etch rates of Si, Ge and their compounds, each taken as one site's barrier, it's 27 kJ/mol (30%) off, and orders only 16 of 21 clear pairs rightly, so it doesn't predict selectivities. Its 22 activation energies are 30 kJ/mol (51%) too low on average. No molecule tested an oxidation, fluoride's attack on Si, or any bond of Si or Ge but Si–O, and nothing tested HfO₂, ZrO₂, a low-k film or any III–V compound but AlN. In our own tests, three new searches in place of the one, with an earlier and less thorough way of following them up, moved 102 barriers by 4 kJ/mol (6%) on average, 13 of them by over 10, and by at most 26. Converging and vibrating the structures again in a triple-zeta basis on every atom moved 21 smaller cases' barriers by 1.2 kJ/mol (1.4%) on average, and by at most 4. The forces leave out the grid's response. Adding it, on a finer grid, moved 34 structures' free energies by 0.3 kJ/mol on average (0.4% of a typical barrier), and by at most 3.", "separate_reactants": {"about": "The zero of every level is the cluster alone at 1 mol/L, and the etchant together with its waters at 1 mol/L, each in the continuum.", "cluster": {"centre": "Ge2", "centre's_charge": 1.26, "centre's_neighbours": [{"atoms": "Ge2–O5", "group": "O(Ge), which leaves", "length_ang": 1.733, "bond_order": 0.86, "charge": -0.91, "hydrogen_bonds_accepted": 0}, {"atoms": "Ge2–Cl1", "group": "Cl", "length_ang": 2.152, "bond_order": 0.88, "charge": -0.29, "hydrogen_bonds_accepted": 0, "angle_from_the_leaving_atom": 108}, {"atoms": "Ge2–Cl3", "group": "Cl", "length_ang": 2.159, "bond_order": 0.86, "charge": -0.3, "hydrogen_bonds_accepted": 0, "angle_from_the_leaving_atom": 112}, {"atoms": "Ge2–Cl4", "group": "Cl", "length_ang": 2.159, "bond_order": 0.86, "charge": -0.3, "hydrogen_bonds_accepted": 0, "angle_from_the_leaving_atom": 112}], "highest_filled_eV": -11.181, "lowest_empty_eV": -0.117}, "etchant_with_its_waters": {"molecules": "HF + 3 H₂O", "highest_filled_eV": -11.694}}, "mechanism": "associative: the centre takes a new group, and the bond breaks afterwards", "lowest_path_found": [{"point": "the reactants' complex", "molecules": "Ge₂H₃OCl₃ + HF + 3 H₂O", "free_energy_at_25_C_kJ_per_mol": {"ωB97M-V": 34.1, "PBE0-D3(BJ)": 32.7, "r²SCAN-D4": 34.9, "LC-ωPBE-D3(BJ)": 32.9, "ωB97M-V in C-PCM": 41.3}, "energy_without_thermal_terms_by_ωB97M-V_kJ_per_mol": -19.6, "centre": "Ge2", "centre's_charge": 1.24, "centre's_neighbours": [{"atoms": "Ge2–O5", "group": "O(Ge), which leaves", "length_ang": 1.751, "bond_order": 0.81, "charge": -0.88, "hydrogen_bonds_accepted": 2}, {"atoms": "Ge2–Cl1", "group": "Cl", "length_ang": 2.152, "bond_order": 0.88, "charge": -0.29, "hydrogen_bonds_accepted": 0, "angle_from_the_leaving_atom": 111}, {"atoms": "Ge2–Cl3", "group": "Cl", "length_ang": 2.147, "bond_order": 0.9, "charge": -0.28, "hydrogen_bonds_accepted": 0, "angle_from_the_leaving_atom": 108}, {"atoms": "Ge2–Cl4", "group": "Cl", "length_ang": 2.153, "bond_order": 0.88, "charge": -0.29, "hydrogen_bonds_accepted": 0, "angle_from_the_leaving_atom": 111}], "imaginary_modes_counted_as_real_per_cm": ["13i"]}, {"point": "saddle 1", "what": "Between the two ends of its descents, Ge2–F7 forms, H14 moves from F7 to O10 and H19 moves from O10 to O9.", "unstable_mode_per_cm": "184i", "that_mode_mostly_changes": ["O10–H14", "Ge2–F7", "F7–H14"], "free_energy_at_25_C_kJ_per_mol": {"ωB97M-V": 40.3, "PBE0-D3(BJ)": 43.9, "r²SCAN-D4": 36.1, "LC-ωPBE-D3(BJ)": 43.6, "ωB97M-V in C-PCM": 41.8}, "energy_without_thermal_terms_by_ωB97M-V_kJ_per_mol": -16.8, "centre": "Ge2", "centre's_charge": 1.25, "centre's_neighbours": [{"atoms": "Ge2–O5", "group": "O(Ge), which leaves", "length_ang": 1.751, "bond_order": 0.81, "charge": -0.89, "hydrogen_bonds_accepted": 1}, {"atoms": "Ge2–Cl1", "group": "Cl", "length_ang": 2.166, "bond_order": 0.86, "charge": -0.3, "hydrogen_bonds_accepted": 0, "angle_from_the_leaving_atom": 118}, {"atoms": "Ge2–Cl3", "group": "Cl", "length_ang": 2.209, "bond_order": 0.78, "charge": -0.37, "hydrogen_bonds_accepted": 0, "angle_from_the_leaving_atom": 99}, {"atoms": "Ge2–Cl4", "group": "Cl", "length_ang": 2.163, "bond_order": 0.87, "charge": -0.3, "hydrogen_bonds_accepted": 0, "angle_from_the_leaving_atom": 119}, {"atoms": "Ge2–F7", "group": "F", "length_ang": 2.407, "bond_order": 0.14, "charge": -0.58, "hydrogen_bonds_accepted": 1, "angle_from_the_leaving_atom": 80}], "other_changing_bonds": [{"atoms": "F7–H14", "length_ang": 1.133, "bond_order": 0.41}, {"atoms": "O10–H14", "length_ang": 1.216, "bond_order": 0.41}]}, {"point": "intermediate 1", "what": "an adduct", "molecules": "Ge₂H₃OCl₃F⁻ + H₃O⁺ + 2 H₂O", "free_energy_at_25_C_kJ_per_mol": {"ωB97M-V": 18.7, "PBE0-D3(BJ)": 21.7, "r²SCAN-D4": 12.4, "LC-ωPBE-D3(BJ)": 23.8, "ωB97M-V in C-PCM": 25.1}, "energy_without_thermal_terms_by_ωB97M-V_kJ_per_mol": -44.3, "centre": "Ge2", "centre's_charge": 1.31, "centre's_neighbours": [{"atoms": "Ge2–O5", "group": "O(Ge), which leaves", "length_ang": 1.792, "bond_order": 0.72, "charge": -0.89, "hydrogen_bonds_accepted": 1}, {"atoms": "Ge2–Cl1", "group": "Cl", "length_ang": 2.207, "bond_order": 0.81, "charge": -0.35, "hydrogen_bonds_accepted": 0, "angle_from_the_leaving_atom": 118}, {"atoms": "Ge2–Cl3", "group": "Cl", "length_ang": 2.327, "bond_order": 0.63, "charge": -0.47, "hydrogen_bonds_accepted": 0, "angle_from_the_leaving_atom": 93}, {"atoms": "Ge2–Cl4", "group": "Cl", "length_ang": 2.205, "bond_order": 0.81, "charge": -0.35, "hydrogen_bonds_accepted": 0, "angle_from_the_leaving_atom": 121}, {"atoms": "Ge2–F7", "group": "F", "length_ang": 1.871, "bond_order": 0.46, "charge": -0.6, "hydrogen_bonds_accepted": 1, "angle_from_the_leaving_atom": 89}]}, {"point": "saddle 2", "what": "Between the two ends of its descents, Ge2–O8 forms and H19 moves from O10 to O5.", "unstable_mode_per_cm": "39i", "that_mode_mostly_changes": ["Ge2–O8"], "free_energy_at_25_C_kJ_per_mol": {"ωB97M-V": 40.0, "PBE0-D3(BJ)": 47.5, "r²SCAN-D4": 32.5, "LC-ωPBE-D3(BJ)": 47.7, "ωB97M-V in C-PCM": 42.3}, "energy_without_thermal_terms_by_ωB97M-V_kJ_per_mol": -26.5, "centre": "Ge2", "centre's_charge": 1.31, "centre's_neighbours": [{"atoms": "Ge2–O5", "group": "O(Ge), which leaves", "length_ang": 1.826, "bond_order": 0.67, "charge": -0.87, "hydrogen_bonds_accepted": 1}, {"atoms": "Ge2–Cl1", "group": "Cl", "length_ang": 2.21, "bond_order": 0.78, "charge": -0.38, "hydrogen_bonds_accepted": 0, "angle_from_the_leaving_atom": 105}, {"atoms": "Ge2–Cl3", "group": "Cl", "length_ang": 2.25, "bond_order": 0.75, "charge": -0.39, "hydrogen_bonds_accepted": 0, "angle_from_the_leaving_atom": 150}, {"atoms": "Ge2–Cl4", "group": "Cl", "length_ang": 2.293, "bond_order": 0.68, "charge": -0.44, "hydrogen_bonds_accepted": 0, "angle_from_the_leaving_atom": 89}, {"atoms": "Ge2–F7", "group": "F", "length_ang": 1.84, "bond_order": 0.5, "charge": -0.6, "hydrogen_bonds_accepted": 0, "angle_from_the_leaving_atom": 88}, {"atoms": "Ge2–O8", "group": "OH₂", "length_ang": 2.935, "bond_order": 0.06, "charge": -0.72, "hydrogen_bonds_accepted": 1, "angle_from_the_leaving_atom": 73}], "other_changing_bonds": [{"atoms": "O5–H19", "length_ang": 1.433, "bond_order": 0.23}, {"atoms": "O10–H19", "length_ang": 1.062, "bond_order": 0.59}]}, {"point": "intermediate 2", "what": "an adduct", "molecules": "Ge₂H₆O₂Cl₃F + 2 H₂O", "free_energy_at_25_C_kJ_per_mol": {"ωB97M-V": 2.3, "PBE0-D3(BJ)": 18.1, "r²SCAN-D4": 2.5, "LC-ωPBE-D3(BJ)": 12.9, "ωB97M-V in C-PCM": 3.9}, "energy_without_thermal_terms_by_ωB97M-V_kJ_per_mol": -66.9, "centre": "Ge2", "centre's_charge": 1.32, "centre's_neighbours": [{"atoms": "Ge2–O5", "group": "OH(Ge), which leaves", "length_ang": 1.967, "bond_order": 0.45, "charge": -0.76, "hydrogen_bonds_accepted": 0}, {"atoms": "Ge2–Cl1", "group": "Cl", "length_ang": 2.269, "bond_order": 0.7, "charge": -0.43, "hydrogen_bonds_accepted": 0, "angle_from_the_leaving_atom": 91}, {"atoms": "Ge2–Cl3", "group": "Cl", "length_ang": 2.272, "bond_order": 0.69, "charge": -0.43, "hydrogen_bonds_accepted": 0, "angle_from_the_leaving_atom": 89}, {"atoms": "Ge2–Cl4", "group": "Cl", "length_ang": 2.273, "bond_order": 0.7, "charge": -0.43, "hydrogen_bonds_accepted": 0, "angle_from_the_leaving_atom": 173}, {"atoms": "Ge2–F7", "group": "F", "length_ang": 1.83, "bond_order": 0.5, "charge": -0.6, "hydrogen_bonds_accepted": 0, "angle_from_the_leaving_atom": 84}, {"atoms": "Ge2–O8", "group": "OH₂", "length_ang": 2.039, "bond_order": 0.39, "charge": -0.68, "hydrogen_bonds_accepted": 0, "angle_from_the_leaving_atom": 86}]}, {"point": "saddle 3", "what": "Between the two ends of its descents, Ge2–O5 breaks and H15 moves from O8 to O9.", "unstable_mode_per_cm": "34i", "that_mode_mostly_changes": ["Ge2–O5"], "free_energy_at_25_C_kJ_per_mol": {"ωB97M-V": 42.9, "PBE0-D3(BJ)": 46.9, "r²SCAN-D4": 33.6, "LC-ωPBE-D3(BJ)": 47.9, "ωB97M-V in C-PCM": 47.8}, "energy_without_thermal_terms_by_ωB97M-V_kJ_per_mol": -22.6, "centre": "Ge2", "centre's_charge": 1.32, "centre's_neighbours": [{"atoms": "Ge2–O5", "group": "OH(Ge), which leaves", "length_ang": 3.092, "bond_order": 0.04, "charge": -0.81, "hydrogen_bonds_accepted": 1}, {"atoms": "Ge2–Cl1", "group": "Cl", "length_ang": 2.31, "bond_order": 0.66, "charge": -0.45, "hydrogen_bonds_accepted": 0, "angle_from_the_leaving_atom": 84}, {"atoms": "Ge2–Cl3", "group": "Cl", "length_ang": 2.201, "bond_order": 0.8, "charge": -0.37, "hydrogen_bonds_accepted": 0, "angle_from_the_leaving_atom": 179}, {"atoms": "Ge2–Cl4", "group": "Cl", "length_ang": 2.237, "bond_order": 0.76, "charge": -0.37, "hydrogen_bonds_accepted": 0, "angle_from_the_leaving_atom": 73}, {"atoms": "Ge2–F7", "group": "F", "length_ang": 1.824, "bond_order": 0.52, "charge": -0.62, "hydrogen_bonds_accepted": 0, "angle_from_the_leaving_atom": 84}, {"atoms": "Ge2–O8", "group": "OH", "length_ang": 1.832, "bond_order": 0.66, "charge": -0.79, "hydrogen_bonds_accepted": 1, "angle_from_the_leaving_atom": 73}], "other_changing_bonds": [{"atoms": "O8–H15", "length_ang": 1.491, "bond_order": 0.2}, {"atoms": "O9–H15", "length_ang": 1.038, "bond_order": 0.63}]}, {"point": "the products' complex", "molecules": "GeHOCl₃F⁻ + GeH₅O⁺ + 2 H₂O", "free_energy_at_25_C_kJ_per_mol": {"ωB97M-V": 15.6, "PBE0-D3(BJ)": 18.6, "r²SCAN-D4": 9.7, "LC-ωPBE-D3(BJ)": 21.0, "ωB97M-V in C-PCM": 21.0}, "energy_without_thermal_terms_by_ωB97M-V_kJ_per_mol": -47.8, "centre": "Ge2", "centre's_charge": 1.32, "centre's_neighbours": [{"atoms": "Ge2–O5", "group": "OH₂(Ge), which leaves", "length_ang": 4.541, "bond_order": 0, "charge": -0.7, "hydrogen_bonds_accepted": 0}, {"atoms": "Ge2–Cl1", "group": "Cl", "length_ang": 2.198, "bond_order": 0.81, "charge": -0.35, "hydrogen_bonds_accepted": 0}, {"atoms": "Ge2–Cl3", "group": "Cl", "length_ang": 2.2, "bond_order": 0.8, "charge": -0.35, "hydrogen_bonds_accepted": 0}, {"atoms": "Ge2–Cl4", "group": "Cl", "length_ang": 2.328, "bond_order": 0.64, "charge": -0.48, "hydrogen_bonds_accepted": 0}, {"atoms": "Ge2–F7", "group": "F", "length_ang": 1.861, "bond_order": 0.46, "charge": -0.6, "hydrogen_bonds_accepted": 1}, {"atoms": "Ge2–O8", "group": "OH", "length_ang": 1.803, "bond_order": 0.72, "charge": -0.81, "hydrogen_bonds_accepted": 1}], "imaginary_modes_counted_as_real_per_cm": ["7i"]}], "barrier": {"at_25_C_kJ_per_mol": {"ωB97M-V": 42.9, "PBE0-D3(BJ)": 47.5, "r²SCAN-D4": 36.1, "LC-ωPBE-D3(BJ)": 47.9, "ωB97M-V in C-PCM": 47.8}, "range_over_the_methods_kJ_per_mol": 11.8, "that_range_as_percent_of_ωB97M-V's_barrier": 27, "by_ωB97M-V_it_runs": "from the separate reactants to saddle 3", "its_parts_by_ωB97M-V_kJ_per_mol": {"energy_in_a_vacuum": 31.6, "the_continuum": -54.2, "zero_point_energy": 7.5, "thermal_enthalpy": -2.4, "minus_T_times_entropy": 60.4}, "the_same_rise_by_the_structures'_B3LYP-D4_kJ_per_mol": 57.0}, "rates": [{"celsius": 25, "barrier_by_ωB97M-V_kJ_per_mol": 42.9, "log10_of_the_rate_per_second_with_1_mol_per_L_of_etchant": {"ωB97M-V": 5.3, "PBE0-D3(BJ)": 4.5, "r²SCAN-D4": 6.5, "LC-ωPBE-D3(BJ)": 4.4, "ωB97M-V in C-PCM": 4.4}, "log10_of_the_dilute_rate_constant_from_the_separate_reactants_by_ωB97M-V_L_per_mol_s": 5.3}, {"celsius": 80, "barrier_by_ωB97M-V_kJ_per_mol": 54.4, "log10_of_the_rate_per_second_with_1_mol_per_L_of_etchant": {"ωB97M-V": 4.8, "PBE0-D3(BJ)": 4.2, "r²SCAN-D4": 5.9, "LC-ωPBE-D3(BJ)": 4.1, "ωB97M-V in C-PCM": 4.1}}], "other_minima": [{"point": "intermediate 3", "what": "an adduct", "molecules": "Ge₂H₅O₂Cl₃F⁻ + H₃O⁺ + H₂O", "free_energy_at_25_C_kJ_per_mol": {"ωB97M-V": 22.5, "PBE0-D3(BJ)": 32.8, "r²SCAN-D4": 15.5, "LC-ωPBE-D3(BJ)": 31.0, "ωB97M-V in C-PCM": 28.8}, "energy_without_thermal_terms_by_ωB97M-V_kJ_per_mol": -44.9, "centre": "Ge2", "centre's_charge": 1.33, "centre's_neighbours": [{"atoms": "Ge2–O5", "group": "OH(Ge), which leaves", "length_ang": 2.036, "bond_order": 0.38, "charge": -0.75, "hydrogen_bonds_accepted": 0}, {"atoms": "Ge2–Cl1", "group": "Cl", "length_ang": 2.311, "bond_order": 0.64, "charge": -0.45, "hydrogen_bonds_accepted": 0, "angle_from_the_leaving_atom": 89}, {"atoms": "Ge2–Cl3", "group": "Cl", "length_ang": 2.278, "bond_order": 0.7, "charge": -0.44, "hydrogen_bonds_accepted": 0, "angle_from_the_leaving_atom": 177}, {"atoms": "Ge2–Cl4", "group": "Cl", "length_ang": 2.302, "bond_order": 0.67, "charge": -0.45, "hydrogen_bonds_accepted": 0, "angle_from_the_leaving_atom": 86}, {"atoms": "Ge2–F7", "group": "F", "length_ang": 1.847, "bond_order": 0.48, "charge": -0.59, "hydrogen_bonds_accepted": 1, "angle_from_the_leaving_atom": 85}, {"atoms": "Ge2–O8", "group": "OH", "length_ang": 1.886, "bond_order": 0.56, "charge": -0.78, "hydrogen_bonds_accepted": 1, "angle_from_the_leaving_atom": 86}]}, {"point": "intermediate 4", "what": "an adduct", "molecules": "Ge₂H₄OCl₃F + 3 H₂O", "free_energy_at_25_C_kJ_per_mol": {"ωB97M-V": 23.9, "PBE0-D3(BJ)": 30.1, "r²SCAN-D4": 21.5, "LC-ωPBE-D3(BJ)": 28.9, "ωB97M-V in C-PCM": 31.0}, "energy_without_thermal_terms_by_ωB97M-V_kJ_per_mol": -30.5, "centre": "Ge2", "centre's_charge": 1.32, "centre's_neighbours": [{"atoms": "Ge2–O5", "group": "OH(Ge), which leaves", "length_ang": 1.851, "bond_order": 0.6, "charge": -0.77, "hydrogen_bonds_accepted": 0}, {"atoms": "Ge2–Cl1", "group": "Cl", "length_ang": 2.196, "bond_order": 0.82, "charge": -0.34, "hydrogen_bonds_accepted": 0, "angle_from_the_leaving_atom": 122}, {"atoms": "Ge2–Cl3", "group": "Cl", "length_ang": 2.286, "bond_order": 0.68, "charge": -0.43, "hydrogen_bonds_accepted": 0, "angle_from_the_leaving_atom": 90}, {"atoms": "Ge2–Cl4", "group": "Cl", "length_ang": 2.195, "bond_order": 0.82, "charge": -0.34, "hydrogen_bonds_accepted": 0, "angle_from_the_leaving_atom": 119}, {"atoms": "Ge2–F7", "group": "F", "length_ang": 1.837, "bond_order": 0.49, "charge": -0.61, "hydrogen_bonds_accepted": 0, "angle_from_the_leaving_atom": 85}]}], "ways_into_side_wells": [{"from": "intermediate 2", "to": "intermediate 3", "point": "saddle 4", "what": "Between the two ends of its descents, H17 moves from O8 to O9.", "unstable_mode_per_cm": "254i", "that_mode_mostly_changes": ["O8–H17", "O9–H17"], "free_energy_at_25_C_kJ_per_mol": {"ωB97M-V": 16.3, "PBE0-D3(BJ)": 26.6, "r²SCAN-D4": 9.3, "LC-ωPBE-D3(BJ)": 24.5, "ωB97M-V in C-PCM": 27.9}, "energy_without_thermal_terms_by_ωB97M-V_kJ_per_mol": -45.3, "note": "By ωB97M-V, with the thermal terms, it lies under a neighbouring minimum, and so is no barrier from that side.", "centre": "Ge2", "centre's_charge": 1.33, "centre's_neighbours": [{"atoms": "Ge2–O5", "group": "OH(Ge), which leaves", "length_ang": 2.022, "bond_order": 0.39, "charge": -0.75, "hydrogen_bonds_accepted": 0}, {"atoms": "Ge2–Cl1", "group": "Cl", "length_ang": 2.29, "bond_order": 0.68, "charge": -0.42, "hydrogen_bonds_accepted": 0, "angle_from_the_leaving_atom": 86}, {"atoms": "Ge2–Cl3", "group": "Cl", "length_ang": 2.308, "bond_order": 0.66, "charge": -0.46, "hydrogen_bonds_accepted": 0, "angle_from_the_leaving_atom": 88}, {"atoms": "Ge2–Cl4", "group": "Cl", "length_ang": 2.279, "bond_order": 0.69, "charge": -0.44, "hydrogen_bonds_accepted": 0, "angle_from_the_leaving_atom": 177}, {"atoms": "Ge2–F7", "group": "F", "length_ang": 1.846, "bond_order": 0.48, "charge": -0.59, "hydrogen_bonds_accepted": 1, "angle_from_the_leaving_atom": 86}, {"atoms": "Ge2–O8", "group": "OH", "length_ang": 1.904, "bond_order": 0.54, "charge": -0.77, "hydrogen_bonds_accepted": 1, "angle_from_the_leaving_atom": 86}], "other_changing_bonds": [{"atoms": "O8–H17", "length_ang": 1.288, "bond_order": 0.35}, {"atoms": "O9–H17", "length_ang": 1.14, "bond_order": 0.49}]}, {"from": "intermediate 2", "to": "intermediate 4", "point": "saddle 5", "what": "Between the two ends of its descents, Ge2–O8 breaks.", "unstable_mode_per_cm": "70i", "that_mode_mostly_changes": ["Ge2–O8"], "free_energy_at_25_C_kJ_per_mol": {"ωB97M-V": 32.3, "PBE0-D3(BJ)": 41.8, "r²SCAN-D4": 31.5, "LC-ωPBE-D3(BJ)": 39.8, "ωB97M-V in C-PCM": 35.0}, "energy_without_thermal_terms_by_ωB97M-V_kJ_per_mol": -27.5, "centre": "Ge2", "centre's_charge": 1.31, "centre's_neighbours": [{"atoms": "Ge2–O5", "group": "OH(Ge), which leaves", "length_ang": 1.872, "bond_order": 0.58, "charge": -0.76, "hydrogen_bonds_accepted": 0}, {"atoms": "Ge2–Cl1", "group": "Cl", "length_ang": 2.215, "bond_order": 0.8, "charge": -0.35, "hydrogen_bonds_accepted": 0, "angle_from_the_leaving_atom": 139}, {"atoms": "Ge2–Cl3", "group": "Cl", "length_ang": 2.268, "bond_order": 0.71, "charge": -0.41, "hydrogen_bonds_accepted": 0, "angle_from_the_leaving_atom": 89}, {"atoms": "Ge2–Cl4", "group": "Cl", "length_ang": 2.188, "bond_order": 0.82, "charge": -0.35, "hydrogen_bonds_accepted": 0, "angle_from_the_leaving_atom": 109}, {"atoms": "Ge2–F7", "group": "F", "length_ang": 1.831, "bond_order": 0.5, "charge": -0.6, "hydrogen_bonds_accepted": 0, "angle_from_the_leaving_atom": 83}, {"atoms": "Ge2–O8", "group": "OH₂", "length_ang": 3.38, "bond_order": 0, "charge": -0.75, "hydrogen_bonds_accepted": 1, "angle_from_the_leaving_atom": 65}], "other_imaginary_modes_counted_as_real_per_cm": ["21i"]}], "net_reaction": {"about": "That bond's reaction with the neutral reagent, between separate molecules in the continuum with no explicit water, each at 1 mol/L but for water, which is pure. Against eight measured equilibria, ωB97M-V's net reactions are 28 kJ/mol (109%) too favourable for the four in which HF replaces a borate's OH, and 6 (47%) off on average for the rest. Against the NBS tables (Wagman et al., J. Phys. Chem. Ref. Data 11, Suppl. 2, 1982), ωB97M-V in SMD hydrates a lone HF 14 kJ/mol (43%) too weakly, and a water 4 kJ/mol (16%) too strongly, which by itself makes the side with HF too high.", "smiles": "F + [Cl][Ge]([Cl])([Cl])[O][GeH3] >> [F][Ge]([Cl])([Cl])[Cl] + [OH][GeH3]", "free_energy_at_25_C_kJ_per_mol": {"ωB97M-V": -0.8, "PBE0-D3(BJ)": 1.0, "r²SCAN-D4": -4.5, "LC-ωPBE-D3(BJ)": 1.0, "CCSD(T)": 5.6, "ωB97M-V in C-PCM": -0.8}, "energy_without_thermal_terms_by_ωB97M-V_kJ_per_mol": 4.7}, "other_saddles_or_held_points": {"about": "These are the structures' own B3LYP-D4 energies, with no thermal terms, above the reactants' complex. None is on the paths above.", "list": [{"between": ["the products' complex", "intermediate 3"], "is_a_saddle": true, "energy_kJ_per_mol": 25.6, "changing_bonds_ang": ["Ge–O 2.43"]}, {"between": ["the products' complex", "intermediate 4"], "is_a_saddle": false, "energy_kJ_per_mol": 39.5, "changing_bonds_ang": ["Ge–O 3.46"]}]}, "starts_in_the_search": 9487, "series": ["Ge–OGeH₃, with OH or Cl on the centre, in which what changes is the number of Cl groups on the centre", "GeCl₃–OGeH₃ with each etchant"], "structures_ang": {"the separate cluster": ["Cl 2.172 -1.576 -2.072", "Ge 1.094 -0.013 -1.060", "Cl 0.075 1.172 -2.548", "Cl 2.530 1.259 -0.071", "O -0.002 -0.765 0.053", "Ge -1.266 -0.111 1.235", "H -1.821 -1.402 1.841", "H -0.504 0.769 2.233", "H -2.279 0.668 0.389"], "the reactants' complex": ["Cl 3.137 1.991 0.159", "Ge 1.039 1.887 0.632", "Cl 0.809 0.942 2.545", "Cl 0.266 3.893 0.755", "O 0.166 0.937 -0.551", "Ge -0.110 1.228 -2.380", "F 2.988 -2.036 0.896", "O -2.346 0.010 0.547", "O -1.284 -2.343 1.473", "O 0.809 -1.826 -0.171", "H -1.035 0.062 -2.724", "H -0.759 2.611 -2.478", "H 1.282 1.149 -3.015", "H 2.081 -1.937 0.468", "H -2.591 0.650 1.232", "H -1.527 0.372 0.151", "H -1.772 -1.525 1.204", "H -1.844 -3.080 1.187", "H 0.618 -0.885 -0.370", "H 0.073 -2.101 0.438"], "saddle 1": ["Cl -1.340 -2.103 -1.351", "Ge -0.633 -0.214 -2.142", "Cl 0.618 -0.950 -3.807", "Cl -2.124 0.913 -3.231", "O 0.588 0.645 -1.228", "Ge 0.495 2.226 -0.270", "F -1.973 0.601 -0.316", "O 2.253 -1.126 0.125", "O 0.469 -1.703 2.085", "O -1.728 -0.353 1.816", "H -0.561 3.108 -0.940", "H 0.181 1.855 1.181", "H 1.923 2.758 -0.448", "H -1.840 0.141 0.711", "H 3.032 -0.648 0.447", "H 1.752 -0.470 -0.410", "H 0.295 -2.655 2.022", "H 1.143 -1.512 1.380", "H -0.857 -0.874 1.904", "H -1.691 0.359 2.475"], "intermediate 1": ["Cl -2.225 -0.400 1.665", "Ge -1.888 -0.200 -0.507", "Cl -2.678 1.989 -0.487", "Cl -3.444 -0.810 -1.945", "O -0.262 0.293 -1.073", "Ge 0.202 1.614 -2.278", "F -1.301 -1.977 -0.499", "O 1.614 -0.377 0.561", "O 0.778 -2.744 1.021", "O 1.246 1.070 2.666", "H 0.357 2.920 -1.492", "H -0.902 1.661 -3.338", "H 1.537 1.083 -2.815", "H 1.475 0.199 1.394", "H 0.900 -0.093 -0.113", "H 1.376 -1.351 0.799", "H 1.293 -3.445 0.592", "H -0.029 -2.629 0.467", "H 0.298 1.246 2.792", "H 1.654 1.949 2.590"], "saddle 2": ["Cl -3.332 -0.616 -1.980", "Ge -1.805 -0.728 -0.387", "Cl -2.781 -1.912 1.258", "Cl -2.344 1.218 0.698", "O -0.326 0.097 -1.073", "Ge 0.964 -0.765 -2.081", "F -1.090 -2.321 -0.966", "O 0.356 -1.058 1.572", "O 1.484 1.365 1.982", "O 0.662 2.217 -0.221", "H 1.697 -1.761 -1.176", "H 1.860 0.417 -2.481", "H 0.273 -1.407 -3.287", "H 0.052 -1.597 2.319", "H 1.087 0.454 1.953", "H 1.016 1.945 0.737", "H 1.080 1.805 2.748", "H 0.976 -1.629 1.089", "H 0.171 1.352 -0.593", "H 0.000 2.922 -0.111"], "intermediate 2": ["Cl -1.502 -3.294 0.066", "Ge -1.651 -1.049 -0.220", "Cl -1.855 -0.552 1.988", "Cl -3.887 -1.040 -0.628", "O 0.301 -0.878 -0.040", "Ge 1.532 -0.715 -1.448", "F -1.281 -1.170 -2.008", "O -1.659 0.961 -0.566", "O 0.166 2.373 0.595", "O 1.393 0.345 2.052", "H 1.477 -2.059 -2.169", "H 1.083 0.487 -2.278", "H 2.831 -0.474 -0.672", "H -1.596 1.134 -1.522", "H -0.915 1.509 -0.125", "H 0.798 2.733 -0.046", "H 0.688 1.757 1.157", "H 0.650 -0.494 0.816", "H 1.070 0.175 2.952", "H 2.358 0.252 2.095"], "saddle 3": ["Cl -2.688 -0.094 1.860", "Ge -2.104 -0.558 -0.326", "Cl -4.110 -0.340 -1.205", "Cl -1.867 -2.726 0.172", "O 0.726 -0.908 0.871", "Ge 1.095 0.116 2.354", "F -1.265 -0.896 -1.910", "O -1.288 1.080 -0.410", "O 0.762 1.633 -1.781", "O 2.188 -0.310 -1.245", "H 0.551 1.497 1.979", "H 2.622 0.115 2.528", "H 0.371 -0.528 3.542", "H 0.529 1.670 -2.725", "H -0.103 1.421 -1.248", "H -1.311 1.547 0.442", "H 1.416 0.789 -1.622", "H 0.671 -1.853 1.086", "H 1.680 -0.645 -0.447", "H 2.127 -1.009 -1.916"], "the products' complex": ["Cl -1.488 -3.446 2.472", "Ge -0.382 -2.244 1.001", "Cl -1.412 -1.854 -0.904", "Cl 0.721 -4.106 0.142", "O 0.176 1.907 -0.754", "Ge 0.387 1.183 -2.488", "F -1.166 -0.710 1.705", "O 1.196 -1.478 1.416", "O 1.866 1.103 0.948", "O -2.041 1.487 0.432", "H 1.208 -0.087 -2.271", "H -1.057 0.960 -2.931", "H 1.125 2.297 -3.230", "H 1.935 -2.057 1.166", "H -0.749 1.758 -0.322", "H 0.883 1.600 -0.055", "H 1.792 1.595 1.781", "H -2.768 1.279 -0.175", "H -1.838 0.644 0.900", "H 1.611 0.170 1.165"], "intermediate 3": ["Cl -2.156 -0.680 2.329", "Ge -1.638 -0.824 0.081", "Cl -3.803 -0.676 -0.609", "Cl -1.628 -3.126 0.116", "O 0.331 -0.959 0.584", "Ge 1.331 -0.171 1.970", "F -1.023 -0.884 -1.660", "O -1.364 1.041 0.010", "O 1.399 0.055 -2.369", "O 0.741 1.972 -0.829", "H 0.630 1.162 2.197", "H 2.726 -0.063 1.348", "H 1.247 -1.153 3.140", "H 2.130 -0.481 -2.021", "H 0.582 -0.457 -2.175", "H -1.639 1.473 0.835", "H 1.100 1.248 -1.472", "H 0.689 -1.823 0.316", "H 0.553 2.768 -1.356", "H -0.208 1.577 -0.435"], "intermediate 4": ["Cl -0.760 -0.913 3.295", "Ge -1.872 -0.105 1.583", "Cl -1.325 2.055 2.094", "Cl -4.026 0.252 1.805", "O -1.086 0.099 -0.080", "Ge -0.990 -1.219 -1.445", "F -2.218 -1.819 1.019", "O 2.211 -0.913 0.859", "O 0.121 2.103 -0.879", "O 2.576 1.098 -0.963", "H -0.258 -0.412 -2.519", "H -2.437 -1.556 -1.791", "H -0.161 -2.355 -0.851", "H 2.779 0.717 -1.831", "H -0.589 1.017 -0.357", "H 1.424 -1.445 0.657", "H 0.121 2.841 -0.249", "H 1.072 1.789 -0.938", "H 2.491 0.325 -0.351", "H 2.928 -1.560 0.942"], "saddle 4": ["Cl 2.230 2.361 -0.479", "Ge 1.359 0.353 -1.150", "Cl 3.329 -0.780 -0.751", "Cl 1.807 0.694 -3.358", "O 0.863 0.065 0.789", "Ge 0.410 1.228 2.195", "F -0.301 1.143 -1.321", "O 0.480 -1.304 -1.478", "O -1.504 -1.940 -0.232", "O -2.514 0.405 0.021", "H -0.395 2.341 1.533", "H 1.743 1.672 2.797", "H -0.409 0.304 3.100", "H 0.719 -0.872 1.005", "H -1.993 -1.053 -0.070", "H -2.081 -2.494 -0.785", "H -0.570 -1.668 -0.826", "H -2.545 0.742 0.930", "H 1.112 -2.040 -1.525", "H -1.739 0.843 -0.397"], "saddle 5": ["Cl -0.620 -1.010 3.458", "Ge -1.509 -0.192 1.603", "Cl -0.741 1.893 2.061", "Cl -3.641 0.231 1.859", "O -1.040 0.070 -0.190", "Ge -1.179 -1.211 -1.583", "F -1.790 -1.915 1.052", "O 1.712 -0.894 0.857", "O 0.140 2.067 -1.134", "O 2.619 1.206 -0.636", "H -0.746 -0.344 -2.768", "H -2.649 -1.617 -1.611", "H -0.187 -2.319 -1.235", "H 3.087 0.879 -1.419", "H -0.571 0.962 -0.508", "H 1.393 -1.670 0.371", "H -0.004 2.892 -0.645", "H 1.101 1.832 -0.994", "H 2.378 0.397 -0.120", "H 2.245 -1.256 1.581"]}, "run_times": ["search by a learned potential (OrbMol-v2) plus a model of solvation, 4 runs (11 to 20 atoms): 125 to 1,121 s each on 16 vCPUs (AMD EPYC, Intel Xeon).", "convergence of saddles, with the descents to their ends, by B3LYP-D4 in C-PCM water, in PySCF, 7 runs (20 atoms): 368 to 1,372 s each on 8 vCPUs (AMD EPYC).", "relaxation of the lowest candidates by B3LYP-D4 in C-PCM water, in PySCF, 7 runs (20 atoms): 60 to 482 s each on 8 vCPUs (AMD EPYC, Intel Xeon).", "vibrations by B3LYP-D4 in C-PCM water, in PySCF, 12 runs (9 to 20 atoms): 152 to 1,145 s each on 16 vCPUs (AMD EPYC, Intel Xeon).", "def2-TZVPD single points in PySCF, in four functionals in SMD water, and in ωB97M-V also in C-PCM and a vacuum, 20 runs (2 to 20 atoms): 11 to 1,258 s each on 4 vCPUs (AMD EPYC, Intel Xeon).", "search by a learned potential (OrbMol-v2) plus a model of solvation, 4 runs (2 to 9 atoms): 11 to 203 s each on 4 vCPUs (AMD EPYC).", "relaxation of the lowest candidates by B3LYP-D4 in C-PCM water, in PySCF, 9 runs (2 to 11 atoms): 12 to 278 s each on 4 vCPUs (AMD EPYC, Intel Xeon).", "vibrations by B3LYP-D4 in C-PCM water, in PySCF, 5 runs (2 to 11 atoms): 7 to 113 s each on 4 vCPUs (AMD EPYC, Intel Xeon)."]}